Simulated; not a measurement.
{"property": "capture of carriers at a defect's level", "host": "4H-SiC", "formula": "SiC", "space_group": "P6_3mc", "defect": "an interstitial Ti", "symbol": "Ti_i", "level": "(+4/+3)", "series": ["Capture at the levels of Ti_i in 4H-SiC", "Capture at the (+4/+3) level of Ti_i in 4H-SiC, alone and with a neighbouring defect", "Capture at the (+4/+3) level of interstitials in 4H-SiC", "Capture at the (+4/+3) level of interstitial Ti, in several hosts"], "method": "Every value is calculated by DFT, and not measured, in our plane-wave PAW DFT code. Each is under its method's name: the screened hybrid HSE06; DD-r²SCAN, which is r²SCAN with a share of 1/ε∞ = 0.151 of unscreened exact exchange; the middle-range hybrid HISS; or plain r²SCAN, whose gap is too narrow. The cell has 160 sites, on r²SCAN's lattice, with a shifted 2×2×2 k-mesh and smooth cutoffs centred on 390 eV (HSE06, DD-r²SCAN, HISS and r²SCAN). Each charge's start came from a search of many sites, shapes and spins in r²SCAN and HSE06. HSE06 relaxed those starts. To find two states that a downhill path joins, one charge's structure is then given the other charge and relaxed. Each method relaxed both states at those spins, and followed each along the line through the minima, with closed shells kept unpolarised. Lower electronic states were searched for at both minima's structures, and not at the other points. The points take a looser SCF tolerance than the default, which moved a test's energy by under 0.2 meV. Where the carrier leaves its orbital on the defect, the difference of the two curves is extended as a straight line. Levels have Kumagai and Oba's correction (Phys. Rev. B 89, 195205), and count from that method's own band edges. The ions beyond the cell are added, as a second vibration that a point charge displaces, to the relaxation energies, Huang–Rhys factors, light, barriers and cross-sections. Cross-sections follow Alkauskas, Yan and Van de Walle (Phys. Rev. B 90, 075202), on each method's anharmonic curves. All take HSE06's electron–phonon coupling with the bands within 26 meV of the edge, uncorrected for the cell's charge, and a point charge's Sommerfeld factor at HSE06's harmonic mean mass. That analysis is by our own code. There is no spin–orbit coupling, dispersion term, vibrational entropy or narrowing of the gap by vibrations.", "lab_check": {"result": "This kind missed most of the marks that were set before it was compared with measurements. Only its levels passed. The figures are HSE06's, mostly for Si, Ge and GaN, and no gate oxide or silicon nitride was checked.", "levels": "Passed in HSE06 and DD-r²SCAN, and missed in the other two. 55 of 57 were found, and missed by 0.13 eV on average (10% of the gap), and by up to 0.67. DD-r²SCAN's missed by 0.13, HISS's by 0.18 and r²SCAN's by 0.28. Differences within a host missed by 0.14 eV, which is 90% of their mean size, though those over 0.2 eV had the right sign in 93% of pairs. The only three in oxides (Ga₂O₃ and ZnO) were all about 0.4 eV too shallow (34 to 71% of their depth). HSE06's gaps of GaN and AlN are 8% too narrow, and the other hybrids' 5 to 16% too wide. Oxides' gaps may be further off.", "relaxation_energies": "Missed. 20 were too large by 0.17 eV on average (53% of the measured mean), as an offset and not a factor, and the other hybrids' were larger still. In GaN about 0.07 eV of that comes from how the measured ones are defined. Changes within a host were good to 28%, and those over 0.1 eV had the right sign in 96% of pairs. Ten phonon energies were 37% too low, largely as they leave out the ions beyond the cell.", "light": "Missed. All 16 energies were too low, by 0.45 eV on average (17%; DD-r²SCAN's missed by 12% and HISS's by 11%) and by up to 1.3 in ZnO, though changes over 0.2 eV within a host all had the right sign. Ten widths in GaN were within 11% on average, but their order was unreliable.", "cross_sections": "Missed badly. 30 of 44 got a value. The 16 that release under three times their relaxation energy were off by a median factor of 10, and by up to 10⁵. The other 14 were off by a median factor of about 6,000, and by up to 10¹⁰ or more, nearly all too low, as were all 7 at attractive centres.", "barriers": "Missed. The cross-sections' own had a value for only 11, which missed by 0.02 eV on average, or as much as their size. Of the 16 classical barriers on the curves, 8 were under 0.1 eV, and the rest were 0.12 to 2.3 eV. So a high barrier or a small cross-section here doesn't show that the real capture is slow."}, "known_error": "A random sample, of 69 levels of 25 defects, was repeated in HSE06 in a cell about twice as large, at one k-point. In gaps over 2 eV the levels moved by 0.3% of the gap on average, the relaxation energies by 1.5% of their mean and the barriers by 5% of theirs. In narrower gaps those were 1.3%, 7% and 27%, the last mostly in a few cases. Cross-sections typically moved under twofold, but at worst by over 10⁵ (in Ge). By the later, fuller set of those repeats, about one in nine distances between the minima, and one in seven Huang–Rhys factors, moved by 10% or more. Searching 26 crossings in all coordinates changed their barriers by about 20% of their mean, and lowered 5 by over 0.1 eV. In a small cell, VASP's HSE06 repeated 172 sums of the two relaxation energies to 0.3% of their mean in the wider gaps, and to 0.5% in the narrower. In one more it ended in another electronic state, and was 55% higher. A barrier that rests on an extended curve is rough. Searching 47 defects again, with three times the random moves, found a state that was over 0.1 eV lower at 5 of their 154 stable charges (3%), all in oxides.", "definitions": "Q is the mass-weighted distance along the straight line from the higher charge's minimum (x = 0) to the lower's (x = 1). A charge's relaxation energy is its energy at the other's structure above its own minimum. Its phonon energy is from the cell's curvature along Q about that minimum, and its Huang–Rhys factor counts the phonons in its relaxation. A barrier on the curves is the least classical energy at which the two states meet, with the carrier at its band's edge. Tunnelling or a crossing off the line can make a real activation energy far lower, and a repulsive centre's field adds to it. Marcus's is (released − λ)²/4λ, for the mean relaxation energy λ, where the two are within twofold. A capture is inverted if it releases more than the final charge's relaxation energy. Light's energies are vertical ones, between the level and that band's edge. They're given where they lie in the gap and both charges keep the carrier on the defect, and don't show that it glows. A width is at half height, for a Gaussian. It takes one vibration along the line for all those in the cell, and so is narrower than they would give wherever soft and stiff ones both take part. A cross-section is for direct capture by many phonons alone, into one final structure, and is the coefficient over √(3kT/m), with the density-of-states mass. It leaves out capture through excited or hydrogen-like states, other vibrations, Auger capture and light, so a real one can be far larger. The carrier is taken to be in its band, though many oxides trap holes by themselves. A host's atom between the sites, with an empty site beside it, has sometimes just swung aside by about 1 Å, with its bonds whole. A small v is a vacancy.", "notes_with_values_in_HSE06_unless_they_name_another_method": ["Some of these results are doubtful; see the notes after them."], "band_gap_eV": {"HSE06": 3.14, "DD-r²SCAN": 3.5, "HISS": 3.68, "r²SCAN": 2.61}, "level_above_valence_band_eV": {"HSE06": 0.18, "DD-r²SCAN": 0.29, "HISS": 0.21, "r²SCAN": -0.05}, "distance_between_the_minima_u½Å": {"HSE06": 1.17, "DD-r²SCAN": 1.16, "HISS": 1.22, "r²SCAN": 1.08}, "longest_move_of_an_atom_Å": {"HSE06": 0.12, "DD-r²SCAN": 0.12, "HISS": 0.13, "r²SCAN": 0.11}, "part_of_each_relaxation_energy_from_ions_beyond_the_cell_eV": 0.09, "states": [{"charge": 4, "net_spin_μB": 0, "structure_in_HSE06": "One Ti lies between the sites, with 6 C at 1.96 to 2.43 Å and 6 Si at 2.34 to 2.48 Å. Only an atom's twelve nearest neighbours are counted, and others may be as near as the last.", "relaxation_energy_eV": {"HSE06": 0.45, "DD-r²SCAN": 0.45, "HISS": 0.49, "r²SCAN": 0.39}, "phonon_energy_meV": {"HSE06": 48, "DD-r²SCAN": 48, "HISS": 49, "r²SCAN": 48}, "Huang_Rhys_factor": {"HSE06": 8.2, "DD-r²SCAN": 8.2, "HISS": 9.0, "r²SCAN": 7.1}}, {"charge": 3, "net_spin_μB": 1, "structure_in_HSE06": "One Ti lies between the sites, with 6 C at 1.96 to 2.42 Å and 6 Si at 2.23 to 2.54 Å. Only an atom's twelve nearest neighbours are counted, and others may be as near as the last.", "relaxation_energy_eV": {"HSE06": 0.47, "DD-r²SCAN": 0.47, "HISS": 0.53, "r²SCAN": 0.41}, "phonon_energy_meV": {"HSE06": 49, "DD-r²SCAN": 50, "HISS": 51, "r²SCAN": 49}, "Huang_Rhys_factor": {"HSE06": 8.4, "DD-r²SCAN": 8.3, "HISS": 9.4, "r²SCAN": 7.2}}], "electron_capture": {"reaction": "Ti_i(+4) + e⁻ → Ti_i(+3)", "centre": "attractive", "energy_released_eV": {"HSE06": 2.96, "DD-r²SCAN": 3.22, "HISS": 3.47, "r²SCAN": 2.65}, "barrier_rests_on_an_extended_curve_in": "HSE06, DD-r²SCAN, HISS and r²SCAN", "barrier_on_the_curves_eV": {"HSE06": "over 2.5", "DD-r²SCAN": "over 2.5", "HISS": "over 2.5", "r²SCAN": "over 2.5"}, "Marcus's_barrier_eV": {"HSE06": "over 2.5", "DD-r²SCAN": "over 2.5", "HISS": "over 2.5", "r²SCAN": "over 2.5"}, "emitted_light_eV": {"HSE06": 2.49, "DD-r²SCAN": 2.75, "HISS": 2.94, "r²SCAN": 2.25}, "its_width_at_0_K_eV": {"HSE06": 0.38, "DD-r²SCAN": 0.38, "r²SCAN": 0.36}, "doubts_on_the_cross_section": "In HSE06 the capture releases over three times its relaxation energy, where one vibration gives far too little, and other routes usually take over. An attractive centre often captures much faster through its hydrogen-like states.", "direct_multiphonon_cross_section_at_300_K_cm²": {"HSE06": "under 1e-24", "DD-r²SCAN": "under 1e-24", "HISS": "under 1e-24", "r²SCAN": "under 1e-24"}, "in_HSE06": {"coupling_eV_per_u½Å": 0.031, "coupling_taken_at": "Ti_i(+3)", "Sommerfeld_factor_at_300_K": 38.0}}, "hole_capture": {"reaction": "Ti_i(+3) + h⁺ → Ti_i(+4)", "centre": "repulsive", "energy_released_eV": {"HSE06": 0.18, "DD-r²SCAN": 0.29, "HISS": 0.21, "r²SCAN": -0.05}, "barrier_on_the_curves_eV": {"HSE06": 0.04, "DD-r²SCAN": 0.02, "HISS": 0.05}, "Marcus's_barrier_eV": {"HSE06": 0.04, "DD-r²SCAN": 0.02, "HISS": 0.05, "r²SCAN": 0.12}, "absorbed_light_that_frees_the_carrier_eV": {"HSE06": 0.65, "DD-r²SCAN": 0.75, "HISS": 0.74, "r²SCAN": 0.36}, "doubts_on_the_cross_section": "With the coupling at Ti_i(+3) instead, HSE06 gives under 1e-24 cm². A point charge overstates the repulsion of so heavy or weakly screened a carrier.", "direct_multiphonon_cross_section_at_300_K_cm²": {"HSE06": 1.2e-22, "DD-r²SCAN": 3.2e-22, "HISS": 1.1e-22, "r²SCAN": 2.1e-24}, "its_range_among_the_hybrids_in_decades": 0.5, "in_HSE06": {"coupling_eV_per_u½Å": 0.02, "coupling_taken_at": "Ti_i(+4)", "Sommerfeld_factor_at_300_K": 2.9e-07, "coefficient_at_300_K_cm³_per_s": 1.1e-15, "cross_section_cm²": {"150 K": 1.2e-24, "450 K": 1.1e-21}, "its_activation_energy_near_300_K_eV": 0.15}}, "agreement_between_methods": {"the_level_lies": {"in the gap's lower half": "HSE06, DD-r²SCAN and HISS", "outside the gap": "r²SCAN"}, "the_lower_barrier_on_the_curves_is": {"the hole's": "HSE06, DD-r²SCAN, HISS and r²SCAN"}, "the_electron's_capture_is": {"inverted": "HSE06, DD-r²SCAN, HISS and r²SCAN"}, "the_hole's_capture_is": {"not inverted": "HSE06, DD-r²SCAN, HISS and r²SCAN"}, "range_of_λ_among_the_hybrids_as_percent_of_its_mean": 12}, "atoms_in_HSE06": {"orbital_that_takes_the_carrier": "By Löwdin's projections at x = 0.5 and one k-point, which can make like atoms differ, it has 59% on Ti1 (mostly d), 8% on C2 (mostly p) and 8% on C3 (mostly p), and 2% on the half of the atoms that is furthest from the defect.", "bonds_and_near_distances_that_change_most_Å_from_+4_to_+3": ["Si1–Ti1 2.337 → 2.231", "C2–Ti1 1.962 → 2.066", "C3–Ti1 1.962 → 2.065", "C5–Ti1 2.430 → 2.352", "C4–Ti1 2.428 → 2.352", "Si2–C2 2.105 → 2.040"], "columns": "atom | place at x = 0, in Å from the defect's middle | move to x = 1, in Å | moments at x = 0 and 1, in μB | Bader charges likewise", "nearest_atoms": ["Ti1 | 0.00 0.00 0.00 | -0.07 0.04 -0.10 | 0.00 0.59 | 1.66 1.46", "C1 | -1.54 0.89 0.82 | -0.02 0.01 0.02 | 0.00 0.01 | -2.52 -2.54", "C2 | 0.00 -1.78 0.82 | 0.01 -0.03 0.01 | 0.00 0.05 | -2.52 -2.68", "C3 | 1.54 0.89 0.82 | 0.03 0.01 0.01 | 0.00 0.05 | -2.52 -2.69", "Si1 | -1.69 0.98 -1.28 | -0.01 0.00 -0.01 | 0.00 0.04 | 2.75 2.71", "Si2 | 0.00 -1.96 -1.28 | 0.00 -0.02 0.07 | 0.00 0.02 | 2.75 2.75", "Si3 | 1.70 0.98 -1.28 | 0.02 0.01 0.07 | 0.00 0.02 | 2.75 2.75", "C4 | -1.51 -0.88 -1.68 | -0.01 -0.02 -0.01 | 0.00 0.01 | -2.75 -2.76", "C5 | 0.00 1.75 -1.68 | 0.01 0.01 -0.01 | 0.00 0.02 | -2.75 -2.75", "C6 | 1.52 -0.88 -1.69 | 0.00 0.00 0.00 | 0.00 0.00 | -2.75 -2.76"]}, "curves_in_HSE06": {"columns": "x | Q in u½Å | the cell's energy in eV above its own minimum, of Ti_i(+4) | of Ti_i(+3). Brackets mark a point that the curve leaves out, as one charge's electrons are changing their state there or before it, and a dash one that wasn't obtained.", "points": ["-2.47 | -2.89 | 2.614 | –", "-1.85 | -2.17 | 1.414 | –", "-1.24 | -1.45 | 0.613 | –", "-0.62 | -0.72 | 0.147 | (0.814)", "0.00 | 0.00 | 0.000 | 0.377", "0.25 | 0.29 | 0.023 | 0.218", "0.50 | 0.59 | 0.091 | 0.098", "0.75 | 0.88 | 0.203 | 0.025", "1.00 | 1.17 | 0.357 | 0.000", "1.60 | 1.87 | 0.889 | 0.142", "2.22 | 2.61 | 1.688 | 0.604", "2.86 | 3.35 | 2.741 | 1.404", "3.52 | 4.12 | 4.109 | 2.606"]}, "host_crystal": {"primitive_cell_Å": ["3.0779 0.0000 0.0000", "-1.5390 2.6655 0.0000", "0.0000 0.0000 10.0772"], "supercell_matrix": [[0, 4, 0], [2, -1, -1], [-5, -2, 0]], "nearest_image_Å": 12.3, "means_over_directions_in_r²SCAN": {"optical_permittivity": 6.64, "static_permittivity": 10.0, "mean_longitudinal_optical_phonon_meV": 121}, "masses_of_one_band_and_valley_in_HSE06": {"electron": {"density_of_states": 0.35, "harmonic_mean": 0.34}, "hole": {"density_of_states": 1.6, "harmonic_mean": 0.68}}}, "notes_on_the_results": {"notes_with_values_in_HSE06_unless_they_name_another_method": ["In HSE06, DD-r²SCAN, HISS and r²SCAN the charge correction of Ti_i(+4) is large or fits poorly, so the level is less sure.", "In HISS the carrier changes its orbital on the defect between the minima. The curves keep to one orbital, so barriers beyond that change are less sure.", "In r²SCAN the level lies outside the gap, so one of the two charges would give up its carrier to a band."]}, "run_times": ["HSE06 relaxation and search for lower electronic states in our DFT code, 3 runs (161 atoms): 22 to 28 s each on one H100.", "HSE06 in our DFT code: both charges' relaxations, the points of both curves, and the searches for lower electronic states (161 atoms): 189 s on one H100.", "HSE06 relaxation of the perfect supercell, and band edges in the primitive cell, in our DFT code (160 atoms): 12 s on one H200.", "HSE06 electron–phonon couplings with the band edges in our DFT code (161 atoms): 124 s on one H100.", "DD-r²SCAN in our DFT code: both charges' relaxations, the points of both curves, and the searches for lower electronic states (161 atoms): 211 s on one H100.", "DD-r²SCAN relaxation of the perfect supercell, and band edges in the primitive cell, in our DFT code (160 atoms): 15 s on one H100.", "HISS in our DFT code: both charges' relaxations, the points of both curves, and the searches for lower electronic states (161 atoms): 229 s on one H100.", "HISS relaxation of the perfect supercell, and band edges in the primitive cell, in our DFT code (160 atoms): 33 s on one H200.", "r²SCAN in our DFT code: both charges' relaxations, the points of both curves, and the searches for lower electronic states (161 atoms): 729 s on 32 vCPUs (Intel Xeon).", "r²SCAN relaxation of the perfect supercell, and band edges in the primitive cell, in our DFT code (160 atoms): 17 s on 32 vCPUs (AMD EPYC)."]}